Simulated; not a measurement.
{"property": "capture of carriers at a defect's level", "host": "β-Si₃N₄", "formula": "Si3N4", "space_group": "P6_3/m", "defect": "B on a site of Si next to C on a site of Si", "symbol": "B_Si–C_Si", "level": "(+1/0)", "method": "Every value is calculated by DFT, and not measured, in our plane-wave PAW DFT code. Each is under its method's name: the screened hybrid HSE06; DD-r²SCAN, which is r²SCAN with a share of 1/ε∞ = 0.248 of unscreened exact exchange; the middle-range hybrid HISS; or plain r²SCAN, whose gap is too narrow. The cell has 168 sites, on r²SCAN's lattice, with one mean-value k-point and smooth cutoffs centred on 480 eV (HSE06 and HISS) and 510 eV (DD-r²SCAN and r²SCAN). Each charge's start came from a search of many sites, shapes and spins in r²SCAN and HSE06, on an earlier build. HSE06 relaxed those starts. To find two states that a downhill path joins, one charge's structure is then given the other charge and relaxed. Each method relaxed both states at those spins, and followed each along the line through the minima, with closed shells kept unpolarised. Lower electronic states were searched for at both minima's structures, and not at the other points. The points take a looser SCF tolerance than the default, which moved a test's energy by under 0.2 meV. Where the carrier leaves its orbital on the defect, the difference of the two curves is extended as a straight line. Levels have Kumagai and Oba's correction (Phys. Rev. B 89, 195205), and count from that method's own band edges. The ions beyond the cell are added, as a second vibration that a point charge displaces, to the relaxation energies, Huang–Rhys factors, light, barriers and cross-sections. Cross-sections follow Alkauskas, Yan and Van de Walle (Phys. Rev. B 90, 075202), on each method's anharmonic curves. All take HSE06's electron–phonon coupling with the bands within 26 meV of the edge, uncorrected for the cell's charge, and a point charge's Sommerfeld factor at HSE06's harmonic mean mass. That analysis is by our own code. There is no spin–orbit coupling, dispersion term, vibrational entropy or narrowing of the gap by vibrations.", "lab_check": {"result": "This kind missed most of the marks that were set before it was compared with measurements. Only its levels passed. The figures are HSE06's, mostly for Si, Ge and GaN, and no gate oxide or silicon nitride was checked.", "levels": "Passed in HSE06 and DD-r²SCAN, and missed in the other two. 55 of 57 were found, and missed by 0.13 eV on average (10% of the gap), and by up to 0.67. DD-r²SCAN's missed by 0.13, HISS's by 0.18 and r²SCAN's by 0.28. Differences within a host missed by 0.14 eV, which is 90% of their mean size, though those over 0.2 eV had the right sign in 93% of pairs. The only three in oxides (Ga₂O₃ and ZnO) were all about 0.4 eV too shallow (34 to 71% of their depth). HSE06's gaps of GaN and AlN are 8% too narrow, and the other hybrids' 5 to 16% too wide. Oxides' gaps may be further off.", "relaxation_energies": "Missed. 20 were too large by 0.17 eV on average (53% of the measured mean), as an offset and not a factor, and the other hybrids' were larger still. In GaN about 0.07 eV of that comes from how the measured ones are defined. Changes within a host were good to 28%, and those over 0.1 eV had the right sign in 96% of pairs. Ten phonon energies were 37% too low, largely as they leave out the ions beyond the cell.", "light": "Missed. All 16 energies were too low, by 0.45 eV on average (17%; DD-r²SCAN's missed by 12% and HISS's by 11%) and by up to 1.3 in ZnO, though changes over 0.2 eV within a host all had the right sign. Ten widths in GaN were within 11% on average, but their order was unreliable.", "cross_sections": "Missed badly. 30 of 44 got a value. The 16 that release under three times their relaxation energy were off by a median factor of 10, and by up to 10⁵. The other 14 were off by a median factor of about 6,000, and by up to 10¹⁰ or more, nearly all too low, as were all 7 at attractive centres.", "barriers": "Missed. The cross-sections' own had a value for only 11, which missed by 0.02 eV on average, or as much as their size. Of the 16 classical barriers on the curves, 8 were under 0.1 eV, and the rest were 0.12 to 2.3 eV. So a high barrier or a small cross-section here doesn't show that the real capture is slow."}, "known_error": "A random sample, of 69 levels of 25 defects, was repeated in HSE06 in a cell about twice as large, at one k-point. In gaps over 2 eV the levels moved by 0.3% of the gap on average, the relaxation energies by 1.5% of their mean and the barriers by 5% of theirs. In narrower gaps those were 1.3%, 7% and 27%, the last mostly in a few cases. Cross-sections typically moved under twofold, but at worst by over 10⁵ (in Ge). By the later, fuller set of those repeats, about one in nine distances between the minima, and one in seven Huang–Rhys factors, moved by 10% or more. Searching 26 crossings in all coordinates changed their barriers by about 20% of their mean, and lowered 5 by over 0.1 eV. In a small cell, VASP's HSE06 repeated 172 sums of the two relaxation energies to 0.3% of their mean in the wider gaps, and to 0.5% in the narrower. In one more it ended in another electronic state, and was 55% higher. A barrier that rests on an extended curve is rough. Searching 61 defects again, with three times the random moves, found a lower state at 7 of their 183 stable charges (4%).", "definitions": "Q is the mass-weighted distance along the straight line from the higher charge's minimum (x = 0) to the lower's (x = 1). A charge's relaxation energy is its energy at the other's structure above its own minimum. Its phonon energy is from the cell's curvature along Q about that minimum, and its Huang–Rhys factor counts the phonons in its relaxation. A barrier on the curves is the least classical energy at which the two states meet, with the carrier at its band's edge. Tunnelling or a crossing off the line can make a real activation energy far lower, and a repulsive centre's field adds to it. Marcus's is (released − λ)²/4λ, for the mean relaxation energy λ, where the two are within twofold. A capture is inverted if it releases more than the final charge's relaxation energy. Light's energies are vertical ones, between the level and that band's edge. They're given where they lie in the gap and both charges keep the carrier on the defect, and don't show that it glows. A width is at half height, for a Gaussian. It takes one vibration along the line for all those in the cell, and so is narrower than they would give wherever soft and stiff ones both take part. A cross-section is for direct capture by many phonons alone, into one final structure, and is the coefficient over √(3kT/m), with the density-of-states mass. It leaves out capture through excited or hydrogen-like states, other vibrations, Auger capture and light, so a real one can be far larger. The carrier is taken to be in its band, though many oxides trap holes by themselves. A host's atom between the sites, with an empty site beside it, has sometimes just swung aside by about 1 Å, with its bonds whole. A small v is a vacancy.", "notes_with_values_in_HSE06_unless_they_name_another_method": ["Some of these results are doubtful; see the notes after them."], "band_gap_eV": {"HSE06": 5.77, "DD-r²SCAN": 6.95, "HISS": 6.62, "r²SCAN": 4.99}, "level_above_valence_band_eV": {"HSE06": 0.33, "DD-r²SCAN": 0.9, "HISS": 0.77, "r²SCAN": -0.12}, "distance_between_the_minima_u½Å": {"HSE06": 1.27, "DD-r²SCAN": 1.4, "HISS": 1.41, "r²SCAN": 1.08}, "longest_move_of_an_atom_Å": {"HSE06": 0.16, "DD-r²SCAN": 0.21, "HISS": 0.2, "r²SCAN": 0.14}, "part_of_each_relaxation_energy_from_ions_beyond_the_cell_eV": 0.21, "states": [{"charge": 1, "net_spin_μB": 2, "structure_in_HSE06": "One C lies 0.74 Å from a 4-fold site of Si, with 3 N at 1.36 to 1.42 Å. One B lies on a 4-fold site of Si, with 4 N at 1.54 to 1.73 Å. Those two atoms are 2.70 Å apart.", "relaxation_is_a_rough_one_from_an_extended_curve_in": "HSE06, DD-r²SCAN and r²SCAN", "relaxation_energy_eV": {"HSE06": 0.75, "DD-r²SCAN": 0.97, "HISS": 1.02, "r²SCAN": 0.59}, "phonon_energy_meV": {"HSE06": 56, "DD-r²SCAN": 57, "HISS": 59, "r²SCAN": 44}, "Huang_Rhys_factor": {"HSE06": 11.0, "DD-r²SCAN": 15.0, "HISS": 15.0, "r²SCAN": 10.0}}, {"charge": 0, "net_spin_μB": 1, "structure_in_HSE06": "One C lies 0.74 Å from a 4-fold site of Si, with 3 N at 1.34 to 1.43 Å. One B lies on a 4-fold site of Si, with 4 N at 1.56 to 1.81 Å. Those two atoms are 2.82 Å apart.", "relaxation_energy_eV": {"HSE06": 1.01, "DD-r²SCAN": 1.16, "HISS": 1.21, "r²SCAN": 0.77}, "phonon_energy_meV": {"HSE06": 67, "DD-r²SCAN": 68, "HISS": 70, "r²SCAN": 66}, "Huang_Rhys_factor": {"HSE06": 14.0, "DD-r²SCAN": 16.0, "HISS": 16.0, "r²SCAN": 10.0}}], "electron_capture": {"reaction": "B_Si–C_Si(+1) + e⁻ → B_Si–C_Si(0)", "centre": "attractive", "energy_released_eV": {"HSE06": 5.43, "DD-r²SCAN": 6.05, "HISS": 5.86, "r²SCAN": 5.11}, "barrier_rests_on_an_extended_curve_in": "HSE06, DD-r²SCAN, HISS and r²SCAN", "barrier_on_the_curves_eV": {"HSE06": "over 2.5", "DD-r²SCAN": "over 2.5", "HISS": "over 2.5", "r²SCAN": "over 2.5"}, "Marcus's_barrier_eV": {"HSE06": "over 2.5", "DD-r²SCAN": "over 2.5", "HISS": "over 2.5", "r²SCAN": "over 2.5"}, "emitted_light_eV": {"HSE06": 4.43, "DD-r²SCAN": 4.89, "HISS": 4.64, "r²SCAN": 4.34}, "its_width_at_0_K_eV": {"HSE06": 0.67, "DD-r²SCAN": 0.7, "HISS": 0.71, "r²SCAN": 0.63}, "doubts_on_the_cross_section": "In HSE06 the capture releases over three times its relaxation energy, where one vibration gives far too little, and other routes usually take over. An attractive centre often captures much faster through its hydrogen-like states.", "direct_multiphonon_cross_section_at_300_K_cm²": {"HSE06": "under 1e-24", "DD-r²SCAN": "under 1e-24", "HISS": "under 1e-24", "r²SCAN": "under 1e-24"}, "in_HSE06": {"coupling_eV_per_u½Å": 0.0071, "coupling_taken_at": "B_Si–C_Si(+1)", "Sommerfeld_factor_at_300_K": 14.0}}, "hole_capture": {"reaction": "B_Si–C_Si(0) + h⁺ → B_Si–C_Si(+1)", "centre": "neutral", "energy_released_eV": {"HSE06": 0.33, "DD-r²SCAN": 0.9, "HISS": 0.77, "r²SCAN": -0.12}, "barrier_rests_on_an_extended_curve_in": "DD-r²SCAN and r²SCAN", "barrier_on_the_curves_eV": {"HSE06": 0.07, "DD-r²SCAN": 0.0, "HISS": 0.02}, "Marcus's_barrier_eV": {"HSE06": 0.08, "DD-r²SCAN": 0.01, "HISS": 0.03, "r²SCAN": 0.24}, "absorbed_light_that_frees_the_carrier_eV": {"HSE06": 1.34, "DD-r²SCAN": 2.06, "HISS": 1.98, "r²SCAN": 0.65}, "direct_multiphonon_cross_section_at_300_K_cm²": {"HSE06": 2.4e-15, "DD-r²SCAN": 1.9e-14, "HISS": 1.2e-14, "r²SCAN": 2.3e-18}, "its_range_among_the_hybrids_in_decades": 0.9, "in_HSE06": {"coupling_eV_per_u½Å": 0.069, "coupling_taken_at": "B_Si–C_Si(+1)", "Sommerfeld_factor_at_300_K": 1.0, "coefficient_at_300_K_cm³_per_s": 2.7e-08, "cross_section_cm²": {"150 K": 3e-15, "450 K": 2.3e-15}, "its_activation_energy_near_300_K_eV": 0.0}}, "agreement_between_methods": {"the_level_lies": {"in the gap's lower half": "HSE06, DD-r²SCAN and HISS", "outside the gap": "r²SCAN"}, "the_lower_barrier_on_the_curves_is": {"the hole's": "HSE06, DD-r²SCAN, HISS and r²SCAN"}, "the_electron's_capture_is": {"inverted": "HSE06, DD-r²SCAN, HISS and r²SCAN"}, "the_hole's_capture_is": {"not inverted": "HSE06, DD-r²SCAN, HISS and r²SCAN"}, "range_of_λ_among_the_hybrids_as_percent_of_its_mean": 23}, "atoms_in_HSE06": {"orbital_that_takes_the_carrier": "By Löwdin's projections at x = 0.5 and one k-point, which can make like atoms differ, it has 55% on N6 (mostly p), 13% on N7 (mostly p) and 7% on N8 (mostly p), and 7% on the half of the atoms that is furthest from the defect.", "bonds_and_near_distances_that_change_most_Å_from_+1_to_0": ["N6–B1 1.728 → 1.575", "N1–B1 1.682 → 1.807", "Si2–N6 1.826 → 1.733", "Si1–N6 1.828 → 1.735", "N5–B1 1.545 → 1.575", "Si1–N9 1.735 → 1.764"], "columns": "atom | place at x = 0, in Å from the defect's middle | move to x = 1, in Å | moments at x = 0 and 1, in μB | Bader charges likewise", "nearest_atoms": ["C1 | 0.80 0.82 0.71 | -0.01 -0.02 0.01 | 0.00 0.00 | 1.44 1.43", "B1 | -0.80 -0.82 -0.71 | -0.02 -0.15 -0.05 | 0.01 0.00 | 2.25 2.25", "N1 | -0.01 -0.27 0.66 | 0.02 -0.02 0.03 | 0.01 0.00 | -1.74 -1.70", "N2 | 1.19 1.44 -0.47 | -0.01 -0.01 0.01 | 0.00 0.00 | -1.83 -1.84", "N3 | 1.16 1.41 1.96 | 0.01 0.00 0.01 | 0.00 0.00 | -1.82 -1.84", "N4 | -0.03 -0.52 -2.01 | 0.00 -0.02 -0.03 | 0.02 0.00 | -2.33 -2.34", "N5 | -2.25 -0.30 -0.69 | 0.00 -0.03 -0.01 | 0.00 0.00 | -2.34 -2.33", "N6 | -0.92 -2.54 -0.62 | 0.00 0.01 -0.04 | 0.62 0.00 | -1.73 -2.32", "Si1 | -2.56 -3.34 -0.69 | 0.07 0.05 0.00 | 0.03 0.00 | 3.17 3.17", "Si2 | 0.47 -3.73 -0.69 | -0.08 0.06 -0.01 | 0.03 0.00 | 3.17 3.18", "N7 | -0.94 -2.68 2.05 | 0.00 0.00 0.13 | 0.12 0.00 | -2.29 -2.39", "N8 | -0.96 -2.71 -3.51 | 0.00 0.00 -0.10 | 0.06 0.00 | -2.35 -2.39", "N9 | -2.34 -5.06 -0.69 | 0.01 0.02 0.00 | 0.00 0.00 | -2.38 -2.38"]}, "curves_in_HSE06": {"columns": "x | Q in u½Å | the cell's energy in eV above its own minimum, of B_Si–C_Si(+1) | of B_Si–C_Si(0). Brackets mark a point that the curve leaves out, as one charge's electrons are changing their state there or before it, and a dash one that wasn't obtained.", "points": ["-2.03 | -2.58 | 2.601 | –", "-1.49 | -1.90 | 1.401 | –", "-0.98 | -1.25 | 0.602 | (2.239)", "-0.49 | -0.62 | 0.146 | 1.696", "0.00 | 0.00 | 0.000 | 0.800", "0.25 | 0.32 | 0.038 | 0.459", "0.50 | 0.64 | 0.146 | 0.208", "0.75 | 0.95 | 0.310 | 0.053", "1.00 | 1.27 | (0.460) | 0.000", "1.41 | 1.79 | (0.639) | 0.151", "1.81 | 2.30 | – | 0.617", "2.20 | 2.79 | – | 1.420", "2.59 | 3.29 | – | 2.625"]}, "host_crystal": {"primitive_cell_Å": ["0.0000 0.0000 -2.9061", "3.8027 -6.5865 0.0000", "-7.6055 0.0000 0.0000"], "supercell_matrix": [[0, 2, 1], [0, 1, -1], [-4, -1, 0]], "nearest_image_Å": 13.2, "means_over_directions_in_r²SCAN": {"optical_permittivity": 4.02, "static_permittivity": 7.75, "mean_longitudinal_optical_phonon_meV": 130}, "masses_of_one_band_and_valley_in_HSE06": {"electron": {"density_of_states": 0.71, "harmonic_mean": 0.47}, "hole": {"density_of_states": 1.0, "harmonic_mean": 0.96}}}, "notes_on_the_results": {"notes_with_values_in_HSE06_unless_they_name_another_method": ["This B_Si–C_Si(+1) lies 0.27 eV above the lowest that was found at that charge, and so is metastable. The level between the two charges' lowest states is at 0.60 eV from the valence band's edge.", "In r²SCAN the level lies outside the gap, so one of the two charges would give up its carrier to a band."]}, "run_times": ["HSE06 relaxation and search for lower electronic states in our DFT code, 4 runs (168 atoms): 18 to 30 s each on one H100.", "HSE06 in our DFT code: both charges' relaxations, the points of both curves, and the searches for lower electronic states (168 atoms): 139 s on one H100.", "HSE06 relaxation of the perfect supercell, and band edges in the primitive cell, in our DFT code (168 atoms): 27 s on one H200.", "HSE06 electron–phonon couplings with the band edges in our DFT code (168 atoms): 71 s on one H100.", "DD-r²SCAN in our DFT code: both charges' relaxations, the points of both curves, and the searches for lower electronic states (168 atoms): 183 s on one H100.", "DD-r²SCAN relaxation of the perfect supercell, and band edges in the primitive cell, in our DFT code (168 atoms): 17 s on one H200.", "HISS in our DFT code: both charges' relaxations, the points of both curves, and the searches for lower electronic states (168 atoms): 192 s on one H100.", "HISS relaxation of the perfect supercell, and band edges in the primitive cell, in our DFT code (168 atoms): 37 s on one H200.", "r²SCAN in our DFT code: both charges' relaxations, the points of both curves, and the searches for lower electronic states (168 atoms): 729 s on 32 vCPUs (Intel Xeon 6975P-C).", "r²SCAN relaxation of the perfect supercell, and band edges in the primitive cell, in our DFT code (168 atoms): 12 s on 32 vCPUs (AMD EPYC)."]}